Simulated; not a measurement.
{"formula": "BaSrCu2Se2F2", "space_group": "P4mm", "property": "point defect", "of": {"defect": "Li on Sr's site"}, "method": {"name": "r²SCAN supercell at one k-point, searched from several starting structures in PBEsol, corrected for its size, and set against HSE06's band edges", "program": "VASP 6.6.1, with our DFT code for the band edges and the permittivity, and pydefect 0.10.1 for the correction", "known_error": "Twenty-four acceptors' levels were 0.26 eV from measured ones on average, and mostly too deep; formation energies were 0.5 eV off for Schottky and Frenkel pairs, nearly all in halides, and a like calculation of neutral oxygen vacancies was 0.8 eV off."}, "notes": ["Charges from +1 to −1 were calculated, in a supercell of 64 atoms whose images lie 11.7 Å apart. There, at one mean-value k-point, away from Γ, VASP relaxed seven defect structures with PBEsol, and then, with r²SCAN, the best at each charge that the defect held. A relaxation stops, often at its first step in the second functional, once it is predicted to gain under 4 meV more in the first or 8 meV in the second, and that gain is counted. One that runs out of steps may have up to 50 meV left. The size correction (after Kumagai and Oba) uses a static permittivity of 11.9 to 13.1 by axis.", "The remaining notes are on the crystal's structure and ground state.", "r²SCAN puts Cu's and Ag's filled d levels too high, so such a compound's gap is typically 0.6 to 1.1 eV too narrow, and can close."], "caution": "Some of these results are doubtful; see the notes after them.", "values": {"host_band_gap_eV": 2.53, "stable_charges": [0, -1], "transition_levels": [{"charges": "0/-1", "above_valence_band_eV": 0.1, "below_conduction_band_eV": 2.43, "kind": "shallow acceptor"}], "formation_energy_with_fermi_level_at_valence_band_top_eV": {"0": 1.11, "-1": 1.21}, "formation_energy_with_fermi_level_in_mid_gap_eV": -0.06, "growth_for_these_energies": {"favours_the_defect": "most", "chemical_potentials_from_elements_at_0_K_eV": {"Li": -2.22, "Sr": -4.47}, "in_equilibrium_with": ["the phases into which the crystal would decompose, in its place", "solid BaCuSeF from the Materials Project", "solid SrCuSeF from the Materials Project", "solid Cu₃Se₂ from the Materials Project", "solid LiF from the Materials Project", "solid SrF₂ from the Materials Project", "solid BaCuSe₂ (structure by analogy)"]}}, "structure": {"cell": {"a": 4.134, "c": 9.022}, "sites": [["Ba", "1a", 0, 0, 0], ["Sr", "1b", 0.5, 0.5, 0.3323], ["Cu", "2c", 0.5, 0, 0.659], ["Se", "1a", 0, 0, 0.501], ["Se", "1b", 0.5, 0.5, 0.8199], ["F", "2c", 0.5, 0, 0.1803]], "relaxed_in": "r²SCAN", "starting_structure": "a calculated one from the Open Quantum Materials Database"}, "ground_state": {"method": "r²SCAN", "program": "our DFT code", "energy_above_hull_meV_per_atom": 6, "magnetic_order": "none"}, "notes_on_the_results": {"notes": ["Aligned by the mean electrostatic potential, HSE06's valence-band top lies 0.63 eV below r²SCAN's, and its conduction-band bottom 0.09 eV above r²SCAN's, whose gap is 1.80 eV with the supercell's settings. Unless it is said below, a deep level stays put while those edges move, so its depth changes by that edge's shift.", "The level (0/−1) is shallow: no deeper state of its hole was found by a search that began in PBEsol, and a hydrogen-like model with a calculated band mass of 1.2 free-electron masses binds it by roughly 0.1 eV.", "At a charge of −1, it has 4 F at 2.01 to 2.04 Å, where Sr had 4 F at 2.48 Å and 4 Se at 3.30 Å (of which 4 Se are now 3.85 Å away), and lies 1.0 Å off the site.", "These energies put the crystal 6 meV per atom above its competing phases of other formulas, which is within the functional's error, so it is taken as level with them, which narrows the chemical potentials' range or fixes them.", "F₂ is taken as no richer than at 1000 K and 1 bar, and all else is at 0 K. With the Fermi level less than 1.32 eV below the conduction-band bottom its energy is below zero, so it would form until it had pushed the Fermi level back.", "Only the nearest neighbours are listed, so longer bonds may be left out. HSE06 often makes so wide a gap too narrow, by a few tenths of an eV or, in the widest, by over 2 eV, so levels may lie further from one edge or both than is given, and one just inside the true gap may be missed. The edges' error also passes into the formation energies of charged states, and of those with a shallow or localised carrier."]}, "run_times": {"this_property": ["Our DFT code, r²SCAN single point (8 atoms, 64 k-points): 7 s on 4 vCPUs (Intel Xeon).", "Our DFT code, HSE06 single point (8 atoms, 64 k-points): 15 s on 16 vCPUs (AMD EPYC).", "Our DFT code, r²SCAN single point with band energies (8 atoms, 128 k-points, bands at 4 k-points): 12 s on 4 vCPUs (Intel Xeon).", "Our DFT code, r²SCAN DFPT Γ-point phonons, permittivity and Born charges with their ground state (8 atoms, 100 k-points, further k-points of its own for the field's response): 36 s on 16 vCPUs (AMD EPYC).", "pydefect, finite-size charge corrections, 6 runs: 1 to 3 s each on 4 vCPUs, summing to 10 s.", "Its runs, timed or not, include those on the perfect crystal, and any on an element, but not those behind its hull of competing phases."]}}